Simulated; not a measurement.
{"formula": "Ca2TiPt3Ge4", "space_group": "P-4m2", "property": "relaxed structure and formation energy", "method": {"name": "r²SCAN", "program": "dft", "known_error": "On alloys and other crystals with few anions or none in our tests, it missed measured formation enthalpies by 0.05 eV per atom and volumes by 1.5% on average. Its competing phases and elements may have used any of our builds. Put on one zero, their energies agreed within 0.13 meV per atom in nine of ten, but about one magnetic run in fifty ended in another state."}, "notes": ["A learned potential took the relaxation's first steps, and DFT finished it. No distortion of lower symmetry was looked for, except any that an order of spins or orbitals brings, so the crystal may be unstable against one.", "The values with spin–orbit coupling rest on a further run, with no atom moved. All the others leave it out.", "The hull is built from a list of measured and predicted phases of these elements, in the same method. Most of those were relaxed by a learned potential and then loosely by DFT, which in a few left the potential's cell as it was.", "In our tests the cohesive energies of 22 transition metals missed by 0.4 eV per atom on average, and a compound carries its elements' errors in proportion.", "The states at the Fermi level are averaged over about 0.1 eV.", "A label such as Pt1 counts that element's sites, in the structure's order.", "Our list of phases has no other structure of this formula, so none was compared."], "structure": {"cell": {"a": 4.163, "c": 10.929}, "sites": [["Ca", "2g", 0, 0.5, 0.251], ["Ti", "1a", 0, 0, 0], ["Pt", "1b", 0.5, 0.5, 0], ["Pt", "2g", 0, 0.5, 0.6278], ["Ge", "1c", 0.5, 0.5, 0.5], ["Ge", "1d", 0, 0, 0.5], ["Ge", "2g", 0, 0.5, 0.8583]], "relaxed_in": "r²SCAN", "before_relaxation": {"source": "a calculated one from the Alexandria database", "space_group": "P-4m2", "cell": {"a": 4.209, "c": 10.97}, "sites": [["Ca", "2g", 0, 0.5, 0.2484], ["Ti", "1a", 0, 0, 0], ["Pt", "1b", 0.5, 0.5, 0], ["Pt", "2g", 0, 0.5, 0.6287], ["Ge", "1c", 0.5, 0.5, 0.5], ["Ge", "1d", 0, 0, 0.5], ["Ge", "2g", 0, 0.5, 0.8596]]}}, "values": {"formation_energy_eV_per_atom": -0.819, "energy_above_hull_meV_per_atom": 81, "cohesive_energy_eV_per_atom": 4.96, "band_gap_eV": 0.0, "states_at_fermi_level_per_eV_per_atom": 0.41, "unenhanced_sommerfeld_coefficient_mJ_per_K2_per_mol_of_atoms": 0.97, "density_g_per_cm3": 8.8, "volume_Å3_per_atom": 18.94, "magnetic_order": "none", "formation_energy_with_spin_orbit_eV_per_atom": -0.81, "band_gap_with_spin_orbit_eV": 0.0, "states_at_fermi_level_with_spin_orbit_per_eV_per_atom": 0.4, "dimensions_of_bonding": 3, "is_polar": false, "nearest_neighbours_Å": {"Pt–Ge": 2.51, "Ti–Ge": 2.59, "Ca–Ge": 3.18}, "neighbours": {"Ca": "8 Ge (4 at 3.18 and 4 at 3.43 Å), 6 Pt (4 at 3.23 and 2 at 3.44 Å) and 2 Ti at 3.44 Å", "Ti": "4 Ge at 2.59 Å, 4 Pt at 2.94 Å and 4 Ca at 3.44 Å", "Pt1": "4 Ge at 2.59 Å, 4 Ti at 2.94 Å and 4 Ca at 3.44 Å", "Pt2": "5 Ge (4 at 2.51 and 1 at 2.52 Å) and 4 Ca at 3.23 Å", "Ge1 and Ge2": "4 Pt at 2.51 Å, 4 Ge at 2.94 Å and 4 Ca at 3.43 Å [distorted cuboctahedron]", "Ge3": "3 Pt (1 at 2.52 and 2 at 2.59 Å), 2 Ti at 2.59 Å and 4 Ca at 3.18 Å"}, "lowest_mixture_of_other_formulas": [{"formula": "CaPtGe2", "space_group": "Immm", "share_of_atoms": 0.4, "formation_energy_eV_per_atom": -0.787, "structure_is_from": "the Materials Project"}, {"formula": "CaPtGe", "space_group": "Pnma", "share_of_atoms": 0.3, "formation_energy_eV_per_atom": -0.979, "structure_is_from": "the Materials Project"}, {"formula": "TiPtGe", "space_group": "F-43m", "share_of_atoms": 0.3, "formation_energy_eV_per_atom": -0.974, "structure_is_from": "the Materials Project"}], "energy_above_that_mixture_meV_per_atom": 81}, "notes_on_the_results": {"notes": ["The formation energy is relative to fcc Ca, ω-Ti (lower in r²SCAN than its usual form), fcc Pt and diamond Ge.", "No lower state came from starting with parallel or opposed spins."]}, "run_times": {"relaxation_and_ground_state": ["The learned potential PET-MAD, first guess at the structure, which DFT may not use (10 atoms): 10 s on 4 vCPUs (AMD EPYC).", "r²SCAN single point, 8 runs (10 atoms): from 14 s (196 k-points, light settings) to 32 s (196 k-points, spin-polarised, light settings) on 4 vCPUs (AMD EPYC), summing to 3.0 min.", "r²SCAN single point, 3 runs (20 atoms, spin-polarised, light settings): from 20 s (100 k-points) to 29 s (128 k-points) on 16 vCPUs (AMD EPYC), summing to 69 s.", "r²SCAN relaxation (10 atoms, 196 k-points, 4 steps): 27 s on 4 vCPUs (AMD EPYC).", "r²SCAN single point with band energies (10 atoms, 256 k-points, bands at 115 k-points): 15 s on 16 vCPUs (AMD EPYC).", "r²SCAN single point with density of states (10 atoms, 147 k-points, 1,176-point k-mesh for the density of states): 42 s on 4 vCPUs (AMD EPYC).", "r²SCAN+SOC single point with density of states (10 atoms, 147 k-points, 1,176-point k-mesh for the density of states): 40 s on 16 vCPUs (AMD EPYC).", "Together these used 50 vCPU-minutes."]}}